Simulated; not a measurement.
{"formula": "SrPuGe", "space_group": "P4/nmm", "property": "magnetic ground state among collinear orders", "method": {"name": "r²SCAN", "program": "dft", "known_error": "On compounds of Ce, Yb and the actinides in our tests, it told rightly whether a magnet has a net moment or is an antiferromagnet in 29 of 41, and gave moments to 30 of 43 that have no magnetic order."}, "notes": ["The moments are spins alone, and a site's is that within a sphere whose radius is about 0.4 of its atom's shortest bond.", "The values with spin–orbit coupling rest on a further run, with no atom moved and the spins started along c. All the others leave it out. A small change in an actinide's spin doesn't show that the coupling matters little.", "The polarisation is averaged over about 0.1 eV.", "A partly filled 5f shell has several states in r²SCAN, and a calculation can end in one that is up to 0.1 eV per atom above the lowest, with another gap and another ranking of the magnetic orders. In our tests, r²SCAN's volumes for metals with moments on plutonium ran from 6% too small to 10% too large.", "The moments on plutonium are the spins alone, without the orbital moment, which opposes the spin and is usually as large or larger. The real moments on plutonium, and their order, may be quite different, and in many such metals they vanish. With five 5f electrons plutonium's real moment is about 1 μB at most, and with six it is zero, so a larger spin here doesn't mean a larger real moment.", "r²SCAN can give a metal moments that are too large, or that the real one lacks, and can choose the wrong order."], "caution": "Some of these results are doubtful; see the notes after them.", "values": {"magnetic_order": "ferromagnetic", "kind_of_order_is_decided_in_this_method": true, "net_moment_μB_per_formula_unit": 6.0, "magnetisation_T": 0.79, "site_moments_μB": {"Sr": 0.04, "Pu": 5.34, "Ge": -0.2}, "spin_polarisation_at_fermi_level_percent": 100, "whole_band_gap_of_the_insulating_spin_eV": 0.53, "with_spin_orbit": {"sizes_of_spin_moments_μB": {"Pu": 5.14, "Ge": 0.18}, "net_spin_moment_μB_per_formula_unit": 5.87}, "without_it_on_the_same_k_points": {"sizes_of_spin_moments_μB": {"Pu": 5.34, "Ge": 0.2}, "net_spin_moment_μB_per_formula_unit": 6.0}, "list_of_orders": [{"order": "parallel spins", "energy_meV_per_magnetic_atom": 0}, {"order": "spins opposed in none of the Pu–Pu pairs at 3.26 Å, none at 4.61 Å and all at 8.28 Å", "energy_meV_per_magnetic_atom": 13.0}, {"order": "spins opposed in 1/4 of the Pu–Pu pairs at 3.26 Å, half at 4.61 Å and none at 8.28 Å", "energy_meV_per_magnetic_atom": 109}, {"order": "spins opposed in half of the Pu–Pu pairs at 3.26 Å, all at 4.61 Å and none at 8.28 Å", "energy_meV_per_magnetic_atom": 199}, {"order": "spins opposed in all of the Pu–Pu pairs at 3.26 Å, none at 4.61 Å and all at 8.28 Å", "energy_meV_per_magnetic_atom": 344}]}, "structure": {"origin_choice": 2, "cell": {"a": 4.614, "c": 8.283}, "sites": [["Sr", "2c", 0.25, 0.25, 0.3582], ["Pu", "2a", 0.75, 0.25, 0], ["Ge", "2c", 0.25, 0.25, 0.7555]], "relaxed_in": "r²SCAN", "starting_structure": "a calculated one from the Alexandria database"}, "ground_state": {"method": "r²SCAN", "program": "dft", "energy_above_hull_meV_per_atom": 28}, "notes_on_the_results": {"notes": ["By their coarse meshes of k-points, the list's energies can be several meV off.", "This is the lowest state found from nine collinear starts. The list's distances and energies, per Pu, are from rougher runs with fewer k-points, on the structure relaxed from parallel spins. With the two compared states relaxed and with the full k-points, the best other state lies 12.9 meV per Pu higher. The list leaves out further states, from +201 up.", "It is a half-metal, with its gap in the minority spin. DFT can miss strong correlation in the 5f bands of plutonium, so the real states at the Fermi level may be quite different."]}}